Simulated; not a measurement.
{"formula": "C6H12O4S", "space_group": "P2_1", "property": "band gap under pressure", "method": {"name": "r²SCAN+rVV10, from cells of slightly less and more volume with the shape and atoms relaxed, at 0 K", "program": "dft", "known_error": "In our tests of r²SCAN on nine mostly stiff crystals without moments, the gap's dE/d ln V was on average 1.0 eV from the measured one and its dE/dP 7 meV per GPa, though a soft crystal's error per GPa can be many times that."}, "notes": ["Its molecules, chains or layers are only weakly bound to one another, so the modulus, and any slope per GPa, is rough.", "The remaining notes are on the crystal's structure and ground state.", "In a crystal of molecules, the gap in r²SCAN+rVV10 was typically 35 to 45% narrower than by G₀W₀ in our tests."], "caution": "Some of these results are doubtful; see the notes after them.", "values": {"gap_slope_with_pressure_meV_per_GPa": 12.2, "gap_slope_with_log_volume_eV": -0.25, "least_direct_gap_slope_with_log_volume_eV": -0.57, "hydrostatic_bulk_modulus_GPa": 20.2}, "structure": {"cell": {"a": 4.646, "b": 8.053, "c": 9.609, "beta": 94.4}, "sites": [["C", "2a", 0.1712, 0, 0.3536], ["C", "2a", 0.1661, 0.9932, 0.0906], ["C", "2a", 0.2, 0.2783, 0.2391], ["C", "2a", 0.2471, 0.901, 0.2259], ["C", "2a", 0.2643, 0.4633, 0.2518], ["C", "2a", 0.3054, 0.1722, 0.3654], ["H", "2a", -0.0366, 0.2686, 0.2244], ["H", "2a", 0.0681, 0.5104, 0.9205], ["H", "2a", 0.064, 0.515, 0.6528], ["H", "2a", 0.0928, 0.8357, 0.4949], ["H", "2a", 0.1159, 0.7876, 0.2241], ["H", "2a", 0.1563, 0.5249, 0.161], ["H", "2a", 0.1697, 0.5115, 0.3449], ["H", "2a", 0.2318, 0.9214, 0.0021], ["H", "2a", 0.3816, 0.3055, 0.5364], ["H", "2a", 0.3552, 0.9924, 0.6492], ["H", "2a", 0.4348, 0.2402, 0.7695], ["H", "2a", 0.4586, 0.6631, 0.6281], ["O", "2a", 0.219, 0.2419, 0.4925], ["O", "2a", 0.2594, 0.9073, 0.4766], ["O", "2a", 0.4377, 1.0072, 0.7453], ["O", "2a", 0.4549, 0.36, 0.7579], ["S", "2a", 0.3418, 0.1932, 0.0825]], "relaxed_in": "r²SCAN+rVV10", "starting_structure": "a measured one from the Crystallography Open Database"}, "ground_state": {"method": "r²SCAN+rVV10", "program": "dft", "energy_above_hull_meV_per_atom": 159, "band_gap_eV": 4.26, "magnetic_order": "none"}, "notes_on_the_results": {"notes": ["With 2% less and more volume (steps of 0.02 in ln V), and the shape and atoms relaxed, the pressure changes by +0.44 and −0.37 GPa, which is a bulk modulus of 20.2 GPa. Each 1% of volume changes a by 0.46%, b by 0.12% and c by 0.43%, and the angles too.", "The r²SCAN+rVV10 gap changes by +6 meV when squeezed and by −4 meV when stretched, so dE/d ln V is −0.25 eV and dE/dP is 12.2 meV per GPa.", "The least direct gap changes by +13 meV when squeezed and by −10 meV when stretched, so its dE/d ln V is −0.57 eV and its dE/dP is 28.4 meV per GPa.", "A slope of under 1 eV in the volume is within the method's error, so even its sign is unsure.", "The remaining notes are on the crystal's structure and ground state.", "Its volume ends 6% smaller than in the measured structure from which it began. The calculation leaves out thermal and zero-point expansion."]}, "run_times": {"this_property": ["r²SCAN+rVV10 relaxation in a fixed cell, 9 runs (46 atoms, 108 k-points): from 27 s (5 steps) to 2.0 min (8 steps) on 16 vCPUs, summing to 9.4 min.", "r²SCAN+rVV10 single point with band energies, 3 runs (46 atoms): from 12 s (36 k-points, bands at 47 k-points) to 23 s (30 k-points, bands at 57 k-points) on 16 vCPUs (Intel Xeon), summing to 52 s.", "Together these used 2.7 vCPU-hours."]}}